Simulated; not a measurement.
{"formula": "Bi2Te2Se", "space_group": "R-3m", "property": "one free layer's structure and bands, and the energy to peel it off the crystal", "method": {"name": "r²SCAN+rVV10, with HSE06 for the gap that is marked so", "program": "dft", "known_error": "In our tests its exfoliation energies lay within the wide scatter of measurements for three crystals and 35% under the one measurement for a fourth, the gaps of 11 monolayers were on average a fifth narrower than tunnelling spectra give on a substrate (which itself narrows them), and the ionisation energies of three dichalcogenides were within 0.15 eV of the usual values on a substrate, so that with the narrow gaps their affinities came out 0.4 to 0.6 eV too large, while wide-gap BN's ionisation energy was 1.5 eV too small. Those tests were all without HSE06."}, "notes": ["The layer's other figures leave out spin–orbit coupling.", "The shortest contact between the crystal's layers is Te–Te.", "The layer was relaxed with about 14 Å of vacuum between its images, keeping its symmetry, and wasn't tested for distortions or unstable vibrations. Its cell is converged to about 0.3% by its stress, with any steps made between relaxations in fixed cells.", "The space group and the ground state are the bulk crystal's, as are the sizes of the errors in the later notes, though their warnings about the method hold for the layer too.", "The remaining notes are on the crystal's structure and ground state.", "The ground state's two gaps alone don't show whether spin–orbit coupling has inverted the bands.", "Without spin–orbit coupling, the gap in r²SCAN+rVV10 of a compound of Pb, Bi or Po can be far wider than the real one, as it is in PbTe and Bi₂Te₃.", "With spin–orbit coupling a gap in r²SCAN+rVV10 is usually too narrow, unless the bands are inverted, so it needn't be nearer the real one than the gap without."], "caution": "Some of these results are doubtful; see the notes after them.", "structure": {"free_layer": {"layer_group_in_its_standard_setting": "p-3m1", "cell": {"a": 4.287, "b": 4.287, "gamma": 120.0}, "columns": ["element", "x", "y", "height_Å"], "atoms": [["Bi", 0.6667, 0.3333, -1.86], ["Bi", 0.3333, 0.6667, 1.86], ["Te", 0.3333, 0.6667, -3.618], ["Te", 0.6667, 0.3333, 3.618], ["Se", 0.0, 0.0, 0.0]], "relaxed_in": "r²SCAN+rVV10"}, "bulk_crystal": {"cell": {"a": 4.302, "c": 30.935}, "sites": [["Bi", "6c", 0, 0, 0.3931], ["Te", "6c", 0, 0, 0.2168], ["Se", "3a", 0, 0, 0]], "relaxed_in": "r²SCAN+rVV10", "starting_structure": "a calculated one from the Materials Project"}}, "values": {"exfoliation_energy_meV_per_Å2": 18.3, "exfoliation_energy_meV_per_atom": 59, "layer_band_gap_eV": 1.16, "layer_gap_is_direct": false, "layer_least_direct_gap_eV": 1.47, "layer_valence_top_at": "a point 0.2 of the way from Γ to K", "layer_conduction_bottom_at": "Γ", "layer_band_gap_hse06_eV": 1.35, "layer_band_gap_with_spin_orbit_eV": 0.42, "layer_ionisation_energy_eV": 5.65, "layer_electron_affinity_eV": 4.49, "layer_magnetic_order": "none", "layer_thickness_between_outermost_nuclei_Å": 7.24, "layer_strain_when_freed_percent": -0.4, "layer_spacing_in_the_crystal_Å": 10.31, "shortest_contact_between_layers_Å": 3.98}, "ground_state": {"method": "r²SCAN+rVV10", "program": "dft", "energy_above_hull_meV_per_atom": 0, "magnetic_order": "none"}, "notes_on_the_results": {"notes": ["Where the edges lie is less sure than the gap, since other valleys may come close.", "In HSE06, by the DFT code, at the same positions and without spin–orbit coupling, the layer's gap is 1.35 eV, indirect by 0.32 eV. The crystal's gap in HSE06 is 0.71 eV.", "In the DFT code's r²SCAN+rVV10, the layer's gap is 0.42 eV with spin–orbit coupling and 1.16 eV without."]}, "run_times": {"this_property": ["r²SCAN+rVV10 single point, 8 runs (5 atoms): from 9 s (49 k-points, cell with vacuum) to 23 s (196 k-points) on 4 vCPUs, summing to 1.7 min.", "r²SCAN+rVV10 relaxation in a fixed cell, 3 runs (5 atoms, 49 k-points, cell with vacuum): from 24 s (5 steps) to 37 s (3 steps) on 4 vCPUs, summing to 91 s.", "r²SCAN+rVV10 single point with band energies, 6 runs (5 atoms, 36 k-points, cell with vacuum): from 14 s (bands at 21 k-points) to 24 s (bands at 76 k-points) on 4 vCPUs, summing to 1.8 min.", "r²SCAN+rVV10 single point with band energies, 2 runs (5 atoms, 36 k-points, bands at 105 k-points, cell with vacuum): 11 to 13 s each on 16 vCPUs.", "HSE06 single point with band energies, 2 runs (5 atoms): 54 s (100 k-points, bands at 3 k-points) and 3.4 min (98 k-points, bands at 4 k-points, cell with vacuum) on 16 vCPUs (Intel Xeon).", "r²SCAN+rVV10+SOC single point with band energies, 2 runs (5 atoms, 25 k-points, cell with vacuum): 31 s (bands at 11 k-points) and 38 s (with a search for the band edges) on 16 vCPUs.", "Together these used 1.9 vCPU-hours."]}}